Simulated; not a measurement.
{"formula": "LiBe2AlTe4", "space_group": "I-42m", "property": "electric field gradients and quadrupole couplings", "method": {"name": "r²SCAN+rVV10", "program": "dft", "known_error": "In our tests on 74 crystals, 83 quadrupole couplings of various elements lay typically 10% from the measured ones, and within 25% four times in five, though small ones can be far off."}, "notes": ["The gradients are for atoms at rest. Vzz is the tensor's principal value of largest size. A coupling is the size of eQVzz/h, for the isotope's tabulated quadrupole moment Q (Stone, IAEA, INDC(NDS)-0833, 2021).", "Spin–orbit coupling is left out, which can move the gradients at and beside Te. In our tests it moved some heavy elements' by next to nothing, and Bi's in Bi₂Se₃ by over half.", "The remaining notes are on the crystal's structure and ground state.", "The gap in r²SCAN+rVV10 is typically 20 to 30% too narrow, by our tests.", "With spin–orbit coupling a gap in r²SCAN+rVV10 is usually too narrow, so it needn't be nearer the real one than the gap without."], "structure": {"cell": {"a": 5.872, "c": 11.86}, "sites": [["Li", "2a", 0, 0, 0], ["Be", "4d", 0, 0.5, 0.25], ["Al", "2b", 0, 0, 0.5], ["Te", "8i", 0.2486, 0.2486, 0.3643]], "relaxed_in": "r²SCAN+rVV10", "starting_structure": "a calculated one from the Alexandria database"}, "values": {"sites": {"Li": {"Vzz_1e21_V_per_m2": -0.022, "asymmetry": 0.0, "isotope": "7Li", "quadrupole_coupling_size_MHz": 0.021, "highest_NQR_line_MHz": 0.011}, "Be": {"Vzz_1e21_V_per_m2": 0.073, "asymmetry": 0.0, "isotope": "9Be", "quadrupole_coupling_size_MHz": 0.094, "highest_NQR_line_MHz": 0.047}, "Al": {"Vzz_1e21_V_per_m2": -0.76, "asymmetry": 0.0, "Vzz_axis": "along c", "isotope": "27Al", "quadrupole_coupling_size_MHz": 2.71, "highest_NQR_line_MHz": 0.813}, "Te": {"Vzz_1e21_V_per_m2": -26.1, "asymmetry": 0.44}}}, "ground_state": {"method": "r²SCAN+rVV10", "program": "dft", "energy_above_hull_meV_per_atom": 41, "magnetic_order": "none"}, "notes_on_the_results": {"notes": ["By Löwdin's projections, Al's p orbital along the axis of Vzz holds 0.63 electrons, and the two across it 0.59 each on average. These counts move charge from anions to cations, so they compare only between sites with like neighbours, and to about 0.03 electron. In our tests an imbalance of under 0.2 electron followed the gradient poorly."]}, "run_times": {"this_property": ["r²SCAN+rVV10 single point with electric field gradients (8 atoms, 200 k-points): 22 s on 4 vCPUs (Intel Xeon).", "r²SCAN+rVV10 single point (8 atoms, 200 k-points): 25 s on 4 vCPUs (Intel Xeon).", "Together these used 3.1 vCPU-minutes."]}}